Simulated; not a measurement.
{"title": "A matched pair for the selective deposition of TaN: Ta(NtBu)(NMe₂)₃, with BuSH as the inhibitor, on Ru(0001) and on SiO₂", "precursor": "Ta(NtBu)(NMe₂)₃ [(tert-butylimido)tris(dimethylamido)tantalum]", "inhibitor": "BuSH [butanethiol]", "co-reactant": "NH₃ [ammonia]", "series": ["Selective deposition: Ta(NtBu)(NMe₂)₃ [(tert-butylimido)tris(dimethylamido)tantalum], after BuSH [butanethiol], on two surfaces. The first is each member in turn, and the second is amorphous SiO₂ with 4.1 OH per nm²", "Selective deposition: each precursor, after BuSH [butanethiol], on two surfaces. The first is bare Ru(0001), and the second is amorphous SiO₂ with 4.1 OH per nm²"], "method": "Plane-wave PAW DFT, on periodic slabs. Learned potentials quenched any glass and proposed the poses and paths, and r²SCAN+rVV10 refined the lowest, so it gives the structures, bond lengths and charges. The other functionals' energies are single points on those structures, with hybrids only where the slab has a gap. A lower pose or path may exist, and only a few sorts of first reaction were searched. On a layer those were up to three sorts at what is left of the surface, and one attack on the inhibitor.", "known_errors": "Such calculations failed our test of whether they predict a measured selectivity. A kinetic rule, which we fixed beforehand, turned their energies into a call of growth on one surface, on the other, or with no selectivity. It was right for 22 of 50 published cases (44%), where always saying “no selectivity” is right for 25. Of the 25 selective cases it got 6 and had 3 backwards, and it called 9 of the other 25 selective. Where all the functionals agreed it was right for 19 of 38. On 24 further cases it got 11, as does that same guess. This tests the slabs, the energies and that rule together, and says nothing of any one energy's accuracy. The simpler comparisons of rates that are given here weren't tested themselves, and neither they nor the methods' agreement should be read as a forecast of whether or where a film grows. Each surface is one small, ideal patch, which is taken to stay as it is. A rate is that of the most reactive site that was found, however scarce, so a face with few such sites can seem as reactive as one with many. Steps, grain boundaries, dirt, later reactions, the precursor's decomposition in the gas and the growth of nuclei are left out, so a ratio of first steps' rates isn't a film's selectivity. This method's transition states missed our check against measurements: r²SCAN+rVV10 put 18 of 19, mostly of small molecules on silicon and metals, lower against the gas than experiments do, and was off by 0.38 eV on average (76% of their mean size, or 3.7 decades in a rate at 250 °C), and rev-vdW-DF2 by 0.30 eV (59%). A second check judged r²SCAN+rVV10's mean errors by pass marks that we fixed beforehand. Its measurements are mostly of small molecules, and its desorptions mostly of weakly bound ones, near 200 K. The 55 free-energy barriers to desorption from metals were 22% off, mostly too high, which passes, but is no better than guessing one value for all (rev-vdW-DF2 was 30% off, mostly too low, and misses). Without Au and Ag r²SCAN+rVV10's error is 32%, which would miss. The 31 on bare oxides and graphite were 18% off, which passes (rev-vdW-DF2 was 29% off, and misses). The 20 prefactors of desorption were 1.5 decades off, mostly too high, which only just passes, but is no better than guessing one value for all. The 16 free-energy barriers to a first reaction on metals were 26% off, mostly too low, which misses (rev-vdW-DF2 was 26% off, mostly too low, and misses). The 14 free-energy barriers to a layer's decomposition on metals were 51% off, mostly too high, which misses, and is no better than guessing one value for all (rev-vdW-DF2 was 50% off, and misses). The worst was four times too high, in a perfect layer that left its fragments no free site, and 3 more layers gave no value. The 10 chances that a precursor reacts at a collision were 4.2 decades off, too high in 8, which misses, and is no better than guessing one value for all (rev-vdW-DF2 was 4.0 decades off, too high in 8, and misses). About half of those references are our estimates from the dose that saturates a face, whereas the calculation is for its best site. The 12 chances that H₂ or CH₄ reacts at a collision with a metal were 1.6 decades off, too high in 12, which passes (rev-vdW-DF2 was 1.0 decades off, too high in 10, and passes). The 43 full layers' densities were 27% off, which misses. On metals the outcome was right for 42 of 43 molecules that react on heating, and 18 of 27 that leave whole, which misses. Another 5 of its slowest cases hadn't ended. No rate was checked for a precursor of Mo, Ru or Hf, on a native oxide, or for any precursor on a layer. The SiO₂ slab isn't in its lowest form. The values here count from the slab as it was prepared, unless they say otherwise.", "definitions": "Energies are electronic ones, in eV, with no zero-point term. A binding energy, a top and a reaction energy count from the surface and the molecule apart, and are negative where they lie lower. A reaction's top is its highest saddle, or what stands in for one, and its products may lie higher still. Its barrier is that top above the whole molecule's bound state, as it's given. No barrier was searched between that state and the gas or a path's start, so the desorption barrier is taken as the binding's size. A reaction's values are those of the site where its path was followed, and its product may lie lower at another. A table of the fastest reaction's rates takes each method's own fastest at each temperature. But on a layer each reaction's way in from the gas was followed too, and gives the top where it's the harder step. A layer's loss counts from the intact layer, with any co-reactant apart. It's that of one of the better-held molecules, so a weaker one may go sooner, and the last ones later. A method that has no value for it is given r²SCAN+rVV10's in the fates. Those and the uptakes are a freshly dosed layer's, before any co-reactant. A star marks what is bound to the surface, and ·H a molecule or ligand that has taken up a hydrogen.", "rates": {"about": "Rates are by transition-state theory, from each named method's energies on r²SCAN+rVV10's structures, with a value for each temperature. The spread is the range of the methods' logarithms. rev-vdW-DF2 and optB88-vdW are close kin, so their agreement shows little. Gases are ideal, with their translation, rigid rotation, symmetry number and spin. Calculated vibrations are r²SCAN+rVV10's harmonic ones, of the whole molecule and of the surface's light atoms that it engages. A small imaginary one counts as real, and any under 50 cm⁻¹ is raised to that. Estimated vibrations come from a rule of ours, which turns a gas's rigid motions into soft vibrations and is fitted to calculated ones, so their prefactors are only typical ones. On 919 calculated states, most of them outside that fit, it misses the free energy's thermal part by 12% on average (about 13-fold in a rate at 280 °C), and by far more with bulky ligands, so it's shifted to match a like calculated state where there is one. For a bulky precursor that is bonded or reacting on an insulator's layer, that shift instead comes from fits of ours to how tightly its structure is held, made on about 4,000 calculated states. With each face left out in turn, they miss those states' thermal part by 5% on average (about threefold in a rate at 250 °C). They're less sure in the most crowded states, and at a top that is no saddle. On a conductor's layer the same fits are used, and are less sure, since they were made on insulators. They're corrected there by half of their mean miss on the clean face, for that precursor or else for others. Every site is taken to cover 0.2 nm², to match the calculated one, to ignore its neighbours and to trap each molecule that strikes it while it's empty. Desorption follows from that by detailed balance. “At once” marks a constant over kT/h, about 10¹³ s⁻¹, where this theory fails and no spread is given. A reaction's rate is how fast an unreacted site is converted for good, if that were its only reaction. A product can fall back until its by-product leaves, or until a further step uses it up, which is assumed to take a second. Only the time that a site spends unreacted is counted, so a rate can exceed that step's. A reaction with no barrier, whose product lies below the bound molecule, is taken straight from the gas, with no wait as that molecule, so its rate is an upper limit. A layer's group that leaves as a molecule counts as lost only once it's in the gas. An H atom that splits off an arriving molecule on a metal is assumed not to return. The rate includes the wait for a molecule, so it can't exceed the collisions, and methods that all reach that limit may still differ on the barrier. Tunnelling, other conformers and a weakly bound molecule's free gliding are left out, so the spread isn't the whole error. These are single steps on an ideal face, and not rates of growth.", "celsius": [150, 250, 350], "pressures_Pa": {"precursor": 10, "inhibitor": 100, "co-reactant": 100}}, "surfaces": {"Ru(0001)": {"is": "bare Ru(0001)", "work_function_eV": {"r²SCAN+rVV10": 5.15}}, "SiO₂": {"is": "amorphous SiO₂ with 4.1 OH per nm²", "note": "This is one patch of 1.5 nm² of one glass, whose sites differ from each other and from other patches'. It has strained small rings, and hollows about 5 Å deep.", "slab's_band_edges_from_the_vacuum_eV": {"r²SCAN+rVV10": {"highest_filled": -8.15, "lowest_empty": -1.93}, "HSE06-D3(BJ)": {"highest_filled": -9.09, "lowest_empty": -1.75}}}}, "precursor_on_the_clean_surfaces": {"Ru(0001)": {"cell": "1.01 nm², 64 atoms before the gas, 3×3 k-points and 510 eV", "doubts": ["Some of these results are doubtful; see the notes after them."], "whole_molecule": {"held_by": "4 bonds between its Ta and the face's Ru and 3 bonds between its N and the face's Ru", "shortest_distances_Å": {"its Ta to the face's Ru": 2.51, "its N to the face's Ru": 2.11}, "its_most_stretched_bond": "Ta–N, by 14%", "bader_charge_of_the_bound_molecule_e": -0.28, "binding_energy_eV": {"r²SCAN+rVV10": -4.02, "rev-vdW-DF2": -3.28, "optB88-vdW": -3.32, "spread": "0.74 eV (18%)"}, "vibrations": "calculated", "desorption": {"log10_prefactor_per_second_at_250_C": 23.7, "log10_rate_constant_per_second": {"r²SCAN+rVV10": [-24.5, -15.2, -9.0], "rev-vdW-DF2": [-15.7, -8.1, -3.1], "optB88-vdW": [-16.1, -8.5, -3.4], "spread": [8.8, 7.1, 5.9]}}}, "fastest_reaction_by_r²SCAN+rVV10_at_250_C": {"equation": "Ta(NtBu)(NMe₂)₃ → C₁₀H₂₆N₄Ta* + H*, by C–H scission", "doubts": ["Some of these results are doubtful; see the notes after them."], "sort": "scission of one of its C–H bonds", "lengths_at_its_top_Å": {"C–H, parting": 1.5}, "bader_charge_of_the_gas's_atoms_at_its_end_e": -0.69, "reaction_energy_eV": {"r²SCAN+rVV10": -4.68, "rev-vdW-DF2": -3.8, "optB88-vdW": -3.63, "spread": "1.05 eV (22%)"}, "vibrations": "calculated and estimated", "log10_prefactor_per_second_at_250_C": 12.7, "notes_on_the_results": {"doubts": ["On its path the molecule comes near its periodic image, so the values include that contact."]}}, "other_reactions": [{"equation": "Ta(NtBu)(NMe₂)₃ → Ta(NtBu)(NMe₂)₂* + NMe₂*", "doubts": ["Some of these results are doubtful; see the notes after them."], "r²SCAN+rVV10": {"reaction_energy_eV": -4.38}, "notes_on_the_results": {"doubts": ["On its path the molecule comes near its periodic image, so the values include that contact."]}}, {"equation": "Ta(NtBu)(NMe₂)₃ → Ta(NMe₂)₃* + NtBu*", "doubts": ["Some of these results are doubtful; see the notes after them."], "r²SCAN+rVV10": {"reaction_energy_eV": -3.85}, "notes_on_the_results": {"doubts": ["At 250 °C its product mostly falls back.", "On its path the molecule comes near its periodic image, so the values include that contact."]}}], "notes_on_the_results": {"doubts": ["The bound molecule comes within 2.7 Å of its periodic image, so its energy includes that contact."]}}, "SiO₂": {"cell": "1.45 nm², 101 atoms before the gas, 1×1 k-points and 540 eV", "whole_molecule": {"held_by": "1 hydrogen bond between its N and the face's H", "shortest_distances_Å": {"its N to the face's H": 1.63}, "its_most_stretched_bond": "Ta–N, by 3%", "bader_charge_of_the_bound_molecule_e": 0.14, "binding_energy_eV": {"r²SCAN+rVV10": -1.41, "rev-vdW-DF2": -1.31, "optB88-vdW": -1.71, "HSE06-D3(BJ)": -1.52, "ωB97M-V": -1.38, "spread": "0.40 eV (28%)"}, "vibrations": "calculated", "desorption": {"log10_prefactor_per_second_at_250_C": 20.2, "log10_rate_constant_per_second": {"r²SCAN+rVV10": [4.3, 7.4, 9.4], "rev-vdW-DF2": [5.4, 8.3, 10.2], "optB88-vdW": [0.7, 4.4, 6.9], "HSE06-D3(BJ)": [2.9, 6.3, 8.5], "ωB97M-V": [4.6, 7.6, 9.6], "spread": [4.7, 3.9, 3.3]}}}, "fastest_reaction_by_r²SCAN+rVV10_at_250_C": {"equation": "O–H* + Ta(NtBu)(NMe₂)₃ → O–Ta(NtBu)(NMe₂)₂* + HNMe₂", "doubts": ["Some of these results are doubtful; see the notes after them."], "sort": "exchange of its NMe₂ with the face's O–H", "lengths_at_its_top_Å": {"O–H, parting": 1.55, "H–N, forming": 1.07, "Ta–O, forming": 3.28}, "reaction_energy_with_the_by_product_in_the_gas_eV": {"r²SCAN+rVV10": -1.34, "rev-vdW-DF2": -1.25, "optB88-vdW": -1.52, "HSE06-D3(BJ)": -1.52, "ωB97M-V": -1.43, "spread": "0.27 eV (20%)"}, "the_same_with_the_product_settled_to_a_lower_form_which_the_rates_do_not_use_eV": {"r²SCAN+rVV10": -1.51, "rev-vdW-DF2": -1.41, "optB88-vdW": -1.68, "HSE06-D3(BJ)": -1.66, "ωB97M-V": -1.52, "spread": "0.27 eV (18%)"}, "desorption_barrier_of_the_by_product_eV": {"r²SCAN+rVV10": 0.79, "rev-vdW-DF2": 0.67, "optB88-vdW": 0.79, "HSE06-D3(BJ)": 0.67, "ωB97M-V": 0.8, "spread": "0.13 eV (16%)"}, "vibrations": "calculated", "log10_prefactor_per_second_at_250_C": 12.2, "notes_on_the_results": {"doubts": ["Another proposed path, which might be lower, came to nothing in DFT.", "Its saddle is very loose, or another motion's."]}}, "other_reactions": [{"equation": "O–H* + Ta(NtBu)(NMe₂)₃ → O–Ta(NHtBu)(NMe₂)₃*", "r²SCAN+rVV10": {"reaction_energy_eV": -2.49}, "notes_on_the_results": {"doubts": ["No barrier was found."]}}]}}, "inhibitor_on_the_clean_surfaces": {"Ru(0001)": {"cell": "1.01 nm², 64 atoms before the gas, 3×3 k-points and 510 eV", "whole_molecule": {"held_by": "2 bonds between its S and the face's Ru", "shortest_distances_Å": {"its S to the face's Ru": 2.3}, "bader_charge_of_the_bound_molecule_e": -0.01, "binding_energy_eV": {"r²SCAN+rVV10": -2.08, "rev-vdW-DF2": -1.77, "optB88-vdW": -1.71, "spread": "0.37 eV (18%)"}, "vibrations": "calculated", "desorption": {"log10_prefactor_per_second_at_250_C": 18.3, "log10_rate_constant_per_second": {"r²SCAN+rVV10": [-5.8, -1.2, 1.9], "rev-vdW-DF2": [-2.1, 1.8, 4.5], "optB88-vdW": [-1.4, 2.4, 4.9], "spread": [4.4, 3.6, 3.0]}}}, "fastest_reaction_by_r²SCAN+rVV10_at_250_C": {"equation": "BuSH → SBu* + H*, by S–H scission", "sort": "scission of its S–H bond", "lengths_at_its_top_Å": {"S–H, parting": 1.4}, "bader_charge_of_the_gas's_atoms_at_its_end_e": -0.54, "vibrations": "calculated", "log10_prefactor_per_second_at_250_C": 12.3}, "other_reactions": [{"equation": "BuSH → C₄H₉S* + H*, by C–H scission", "doubts": ["Some of these results are doubtful; see the notes after them."], "notes_on_the_results": {"doubts": ["Its reaction energy is that of a lower form of the product, to which no way was calculated."]}}]}, "SiO₂": {"cell": "1.45 nm², 101 atoms before the gas, 1×1 k-points and 540 eV", "whole_molecule": {"held_by": "2 hydrogen bonds between its S and the face's H", "shortest_distances_Å": {"its S to the face's H": 2.17}, "bader_charge_of_the_bound_molecule_e": 0.09, "binding_energy_eV": {"r²SCAN+rVV10": -0.94, "rev-vdW-DF2": -0.9, "optB88-vdW": -1.14, "HSE06-D3(BJ)": -1.03, "ωB97M-V": -0.94, "spread": "0.24 eV (26%)"}, "vibrations": "calculated", "desorption": {"log10_prefactor_per_second_at_250_C": 17.4, "log10_rate_constant_per_second": {"r²SCAN+rVV10": [7.6, 9.5, 10.8], "rev-vdW-DF2": [8.1, 9.9, 11.1], "optB88-vdW": [5.2, 7.5, 9.1], "HSE06-D3(BJ)": [6.5, 8.6, 10.0], "ωB97M-V": [7.6, 9.5, 10.8], "spread": [2.9, 2.4, 2.0]}}}, "fastest_reaction_by_r²SCAN+rVV10_at_250_C": {"equation": "OH* + BuSH → SBu* + H₂O", "sort": "condensation of its S–H with the face's O–H group", "lengths_at_its_top_Å": {"S–H, parting": 1.68, "Si–O, parting": 1.74, "H–O, forming": 1.16, "Si–S, forming": 2.47}, "desorption_barrier_of_the_by_product_eV": {"r²SCAN+rVV10": 0.2, "rev-vdW-DF2": 0.06, "optB88-vdW": 0.13, "HSE06-D3(BJ)": 0.06, "ωB97M-V": 0.17, "spread": "0.14 eV (70%)"}, "vibrations": "calculated", "log10_prefactor_per_second_at_250_C": 11.9}, "other_reactions": [{"equation": "BuSH → SBu* + H*, by S–H scission, opening one of the face's Si–O bonds", "notes_on_the_results": {"doubts": ["At 250 °C its product mostly falls back.", "A path with a saddle 0.12 eV lower was passed over, for its poorer product or its other stages."]}}]}}, "inhibitor_layers": {"Ru(0001)": {"form": "a layer of C₄H₉S from BuSH, held by S–Ru bonds (BuSH → C₄H₉S* + ½ H₂)", "molecules_in_the_cell": 9, "molecules_per_nm2": 5.7, "height_Å": 7.7, "bonds_to_the_face": {"S–Ru": {"for_each_molecule": 2.8, "mean_Å": 2.37}}, "share_of_the_face_hidden_from_above": 0.99, "widest_opening_from_above_Å": 0.2, "widest_opening_with_one_missing_Å": 2.3, "energy_of_adding_the_first_eV": {"r²SCAN+rVV10": -2.93, "rev-vdW-DF2": -2.64, "optB88-vdW": -2.6, "spread": "0.33 eV (11%)"}, "loss_by_heat": {"equation": "C₄H₉S* → C₄H₉* + S*", "doubts": ["Some of these results are doubtful; see the notes after them."], "reaction_energy_eV": {"r²SCAN+rVV10": 0.16, "rev-vdW-DF2": 0.11, "optB88-vdW": 0.09, "spread": "0.07 eV (44%)"}, "vibrations": "calculated and estimated", "log10_rate_of_crossing_its_top_per_molecule_per_second": {"r²SCAN+rVV10": [4.7, 6.3, 7.4], "rev-vdW-DF2": [5.4, 6.8, 7.8], "optB88-vdW": [5.0, 6.5, 7.6], "spread": [0.7, 0.5, 0.4]}, "notes_on_the_results": {"doubts": ["By r²SCAN+rVV10 at 250 °C its product mostly falls back, so its rate of crossing is an upper limit on its decomposing by this path.", "In C₄H₉S* → C₄H₉* + S* nothing was followed to the gas. Its products were reached by no joined path, and may still lie far above their lowest places. So the molecule may decompose nearly as fast as it crosses that top.", "Its reaction energy is that of a lower form of the product, to which no way was calculated.", "The layer is crowded, in that its weakest molecule gains 1.0 eV less than a lone one in r²SCAN+rVV10. Any one molecule's loss can relieve that, so a fast loss may only thin the layer.", "Some states of C₄H₉S* → C₄H₈ + SH* were found at another of the layer's molecules than its first path, so the atoms that are listed for those may be a bystander's."]}}, "loss_by_NH₃": {"equation": "C₄H₉S* + NH₃ → BuSH + NH₂*", "doubts": ["Some of these results are doubtful; see the notes after them."], "reaction_energy_with_the_by_product_in_the_gas_eV": {"r²SCAN+rVV10": 1.81, "rev-vdW-DF2": 1.71, "optB88-vdW": 1.83, "spread": "0.12 eV (7%)"}, "vibrations": "calculated", "log10_rate_per_molecule_per_second": {"r²SCAN+rVV10": [-12.9, -9.7, -7.8], "rev-vdW-DF2": [-13.2, -10.3, -8.4], "optB88-vdW": [-13.4, -10.2, -8.2], "spread": [0.5, 0.6, 0.6]}, "notes_on_the_results": {"doubts": ["A stretch of its way has no located saddle, and a higher one may lie there.", "This is of NH₃'s binding. The face has rearranged under the bound molecule, in that 1 of its Ru–S bonds parted. The binding includes that, and no barrier to it was searched for.", "The layer is crowded, in that its weakest molecule gains 1.0 eV less than a lone one in r²SCAN+rVV10. Any one molecule's loss can relieve that, so a fast loss may only thin the layer."]}}}, "SiO₂": {"form": "a layer of C₄H₉S from BuSH, held by S–Si bonds, in place of some of the face's OH (BuSH + OH* → C₄H₉S* + H₂O)", "molecules_in_the_cell": 5, "molecules_per_nm2": 3.4, "height_Å": 3.5, "bonds_to_the_face": {"S–Si": {"for_each_molecule": 1.0, "mean_Å": 2.11}}, "share_of_the_face_hidden_from_above": 0.94, "widest_opening_from_above_Å": 1.6, "widest_opening_with_one_missing_Å": 2.4, "face's_protons_left_in_the_cell": {"O–H": 1}, "energy_of_adding_the_first_eV": {"r²SCAN+rVV10": 0.24, "rev-vdW-DF2": 0.19, "optB88-vdW": 0.06, "HSE06-D3(BJ)": 0.06, "ωB97M-V": 0.2, "spread": "0.18 eV (75%)"}, "notes_on_the_results": {"doubts": ["By r²SCAN+rVV10 this form wouldn't be taken up in 100 s at 100 Pa and then stay for a second, between 100 and 300 °C, so the layer may not form.", "At 200 °C, with the inhibitor at 100 Pa and what it gives off at 0.1 Pa, this layer's free energy is about 1.7 eV a cell above that of the clean face, by r²SCAN+rVV10 and a lone molecule's thermal terms. So it would fill only with more of the inhibitor, or less of that gas."]}}}, "precursor_on_a_full_layer": {"Ru(0001)": {"note": "These take the layer as given, though r²SCAN+rVV10 doesn't show it to stay at 150 or 250 or 350 °C.", "not_searched": ["The clean face's reaction Ta(NtBu)(NMe₂)₃ → Ta(NMe₂)₃* + NtBu* wasn't searched here."], "whole_molecule": {"held_by": "no bond or hydrogen bond, going by distances", "shortest_distances_Å": {"its Ta to an inhibitor's H": 3.25}, "height_of_its_Ta_above_the_undisturbed_layer's_highest_heavy_atom_Å": 3.7, "bader_charge_of_the_bound_molecule_e": 0.02, "binding_energy_eV": {"r²SCAN+rVV10": -0.75, "rev-vdW-DF2": -0.65, "optB88-vdW": -0.98, "spread": "0.33 eV (44%)"}, "vibrations": "estimated", "desorption": {"log10_rate_constant_per_second": {"r²SCAN+rVV10": [12.1, "at once", "at once"], "rev-vdW-DF2": ["at once", "at once", "at once"], "optB88-vdW": [9.4, 11.4, 12.8]}}}}, "SiO₂": "It wasn't calculated, since this layer isn't shown to stay at any of these temperatures, by any of the methods."}, "precursor_on_a_layer_with_one_molecule_missing": {"Ru(0001)": {"note": "These take the layer as given, though r²SCAN+rVV10 doesn't show it to stay at 150 or 250 or 350 °C.", "not_searched": ["The clean face's reaction Ta(NtBu)(NMe₂)₃ → Ta(NMe₂)₃* + NtBu* wasn't searched here."], "whole_molecule": {"held_by": "no bond or hydrogen bond, going by distances", "shortest_distances_Å": {"its H to an inhibitor's H": 2.19}, "height_of_its_Ta_above_the_undisturbed_layer's_highest_heavy_atom_Å": 2.4, "bader_charge_of_the_bound_molecule_e": 0.01, "binding_energy_eV": {"r²SCAN+rVV10": -0.78, "rev-vdW-DF2": -0.67, "optB88-vdW": -1.03, "spread": "0.36 eV (46%)"}, "vibrations": "estimated", "desorption": {"log10_rate_constant_per_second": {"r²SCAN+rVV10": [11.8, "at once", "at once"], "rev-vdW-DF2": ["at once", "at once", "at once"], "optB88-vdW": [8.9, 11.0, 12.4]}}}, "fastest_reaction_by_r²SCAN+rVV10_at_250_C": {"equation": "Ta(NtBu)(NMe₂)₃ → C₁₀H₂₆N₄Ta* + H*, by C–H scission", "doubts": ["Some of these results are doubtful; see the notes after them."], "sort": "scission of one of its C–H bonds", "lengths_at_its_top_Å": {"C–H, parting": 1.73}, "reaction_energy_eV": {"r²SCAN+rVV10": 1.05, "rev-vdW-DF2": 1.53, "optB88-vdW": 1.07, "spread": "0.48 eV (46%)"}, "vibrations": "estimated", "log10_prefactor_per_second_at_250_C": 10.0, "notes_on_the_results": {"doubts": ["By r²SCAN+rVV10 at 250 °C its H could return within a second, so its rate holds only if that H is carried off.", "Its saddle wasn't followed down to the reactants and the products."]}}}, "SiO₂": "It wasn't calculated, since this layer isn't shown to stay at any of these temperatures, by any of the methods."}, "comparison": {"about": "These are calculated steps on ideal slabs, and no forecast of whether or where a film grows, even where the methods agree. A rule that we built on such steps called 22 of 50 published cases of selective deposition rightly (44%), where always saying “no selectivity” gets 25. What follows comes from the same states as the rates above. The precursor's uptake is how often an empty site gains it for at least a second. Where the bound molecule stays that long, every collision is assumed to count, less any that a calculated saddle before that state turns back. Otherwise it's the collisions times the chance of its likeliest reaction that leaves its central atom there. It has a range where a product can fall back or carry that atom off, or where the whole molecule, if it ignored its neighbours, would fill most sites but leaves within a second, as the further step that uses that state up takes a second or no time. Where r²SCAN+rVV10 has a by-product leave within that second, its calculated exit is the further step, and gives no range. By our own criterion the inhibitor stays where a lone molecule takes the layer's form within 100 s at 100 Pa, and then can't return to the gas within a second. A form that loses an H to a metal, or an acidic one to a bare metallic nitride's N or a metal's adsorbed O (whose hop to the metal is assumed), stays instead unless it's over 0.2 eV uphill in free energy, with that H adsorbed or gone as H₂ at 0.1 Pa, and always where we lack the H's energy. The layer is then taken to be complete, unless heat removes one of its molecules, or takes one over the top of a scission on a metal (other than a β hydrogen's), within a second, which may only thin it, and the precursor then has no rate. Nor has it where a form that wouldn't last crosses such a top, or loses one of two fragments other than H, sooner than it returns to the gas. Otherwise, where no form stays the surface is taken to be clean, though a few molecules may still break there, and where only another form does, whose layer wasn't calculated, the precursor has no rate. A layer is full by our own cut-off on what a further molecule gains, and a missing molecule's site is as it was before the inhibitor came. Further bonds, cross-links and reactions of a molecule's leftover ligands are left out, and only a few sorts of loss were searched. A form that has given off a by-product is assumed not to return, though on a hydroxylated oxide it might, by taking a neighbouring OH's proton.", "the_inhibitor's_fate": {"Ru(0001)": {"r²SCAN+rVV10": ["thins or decomposes", "thins or decomposes", "thins or decomposes"], "rev-vdW-DF2": ["thins or decomposes", "thins or decomposes", "thins or decomposes"], "optB88-vdW": ["thins or decomposes", "thins or decomposes", "thins or decomposes"]}, "SiO₂": {"r²SCAN+rVV10": ["reacts too slowly to stay", "reacts too slowly to stay", "reacts too slowly to stay"], "rev-vdW-DF2": ["reacts too slowly to stay", "reacts too slowly to stay", "reacts too slowly to stay"], "optB88-vdW": ["reacts too slowly to stay", "reacts too slowly to stay", "reacts too slowly to stay"], "HSE06-D3(BJ)": ["reacts too slowly to stay", "reacts too slowly to stay", "reacts too slowly to stay"], "ωB97M-V": ["reacts too slowly to stay", "reacts too slowly to stay", "reacts too slowly to stay"]}}, "log10_of_the_precursor's_uptake_on_Ru(0001)_over_that_on_SiO₂": {"without the inhibitor": {"r²SCAN+rVV10": [0.0, 0.0, 0.1], "rev-vdW-DF2": [0.0, 0.0, 0.1], "optB88-vdW": [0.0, 0.0, 0.0], "spread": [0.0, 0.0, 0.1]}}, "at_250_C": {"the inhibitor": "By r²SCAN+rVV10, on Ru(0001) the inhibitor thins or decomposes, and on SiO₂ it reacts too slowly to stay. On Ru(0001) heat breaks up a better-held molecule of the layer in very roughly 10^-6 s (C₄H₉S* → C₄H₉* + S*, +0.2 eV), though its fragments may rejoin. What that leaves can differ from the calculated gap.", "without the inhibitor": "By r²SCAN+rVV10, on Ru(0001) the precursor binds by 4.0 eV and stays, and is assumed to be taken up at every collision, which is an upper limit, as any barrier on its way in is left out. On SiO₂ the precursor is taken up by reacting (O–H* + Ta(NtBu)(NMe₂)₃ → O–Ta(NtBu)(NMe₂)₂* + HNMe₂), at about 10^4 s⁻¹. Its calculated uptake is within tenfold on the two by all 3 methods. It's over 1 s⁻¹ on both by all 3 methods."}}, "run_times": {"about": "Measured hours of all the calculations that this pair draws on, most of which other records share. A card is a GPU.", "programs": ["dft", "dft", "PET-MAD-S 1.6.0", "dft-python", "simple-dftd3 1.7"], "r²SCAN+rVV10": {"core_hours": 2516.71}, "rev-vdW-DF2": {"core_hours": 311.78}, "optB88-vdW": {"core_hours": 312.93}, "HSE06-D3(BJ)": {"core_hours": 27.14, "card_hours": 0.09}, "ωB97M-V": {"core_hours": 77.89, "card_hours": 0.15}, "searches, and other runs": {"core_hours": 935.31, "card_hours": 0.29}}}